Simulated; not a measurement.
{"formula": "La4PtSn", "space_group": "P2_1/m", "property": "Mössbauer parameters", "of": {"nucleus": "119Sn"}, "method": {"name": "r²SCAN", "program": "dft", "known_error": "These runs use the DFT code's usual PAW data, as the ground state did."}, "notes": ["The parameters are for atoms at rest. Velocities are for the γ ray of 23.87 keV. The splitting has the sign of eQVzz, for the excited level's tabulated quadrupole moment Q of −132 mb (Stone, IAEA, INDC(NDS)-0833, 2021).", "The hyperfine field rests on the calculated magnetic order, leaves out its orbital and dipolar parts, and isn't given as a value. At Sb in Pd₂MnSb it was 15% too large (Phys. Rev. C 13, OSTI 7362589).", "The isomer shift is against CaSnO₃ or SnO₂, from the density at the nucleus by a straight line that is fitted to the measured shifts of 27 sites. How well it ranks similar crystals hasn't been tested.", "Spin–orbit coupling is left out, which can move the gradients at and beside Pt and Sn. In our tests it moved some heavy elements' by next to nothing, and Bi's in Bi₂Se₃ by over half.", "The gradients are those of the magnetic state, whose order, uneven filling of the orbitals or slight distortion can give a site a gradient or an asymmetry that the structure's symmetry forbids."], "caution": "The crystal's structure or ground state is in some doubt; see the notes after the results.", "values": {"sites": {"Sn": {"isomer_shift_mm_per_s": 1.93, "quadrupole_splitting_mm_per_s": 0.8, "Vzz_1e21_V_per_m2": -9.07, "asymmetry": 0.64, "Vzz_axis": "at 35° to its shortest bond (to La)", "contact_hyperfine_field_T": null}}}, "structure": {"cell": {"a": 6.595, "b": 7.212, "c": 8.438, "beta": 94.4}, "sites": [["La", "2e", 0.102, 0.25, 0.0681], ["La", "2e", 0.8535, 0.25, 0.6233], ["La", "4f", 0.3964, 0.5045, 0.7744], ["Pt", "2e", 0.6777, 0.25, 0.9441], ["Sn", "2e", 0.2887, 0.25, 0.4435]], "relaxed_in": "r²SCAN", "starting_structure": "a calculated one from the Alexandria database"}, "ground_state": {"method": "r²SCAN", "program": "dft", "energy_above_hull_meV_per_atom": 71, "magnetic_order": "antiferromagnetic"}, "notes_on_the_results": {"notes": ["At Sn the calculation gives a contact hyperfine field of size 4.2 T.", "By Löwdin's projections in the DFT code, Sn's valence shell holds 1.42 s and 3.18 p electrons, of which the p orbital along the axis of Vzz holds 1.05 electrons, and the two across it 1.06 each on average. These counts move charge from anions to cations, so they compare only between sites with like neighbours, and to about 0.03 electron. In our tests an imbalance of under 0.2 electron followed the gradient poorly. In a few test crystals an s electron was worth about +3.6 mm/s of shift, and a p electron −0.4.", "The remaining notes are on the crystal's structure and ground state.", "The crystal's relaxation moved far from the starting structure.", "DFT often gives a metal weak moments that the real one lacks, so this one's may not be real."]}, "run_times": {"this_property": ["r²SCAN single point with electric field gradients (12 atoms, 480 k-points, spin-polarised): 6.5 min on 16 vCPUs (Intel Xeon).", "r²SCAN single point with electric field gradients on a coarser k-mesh as a check (12 atoms, 240 k-points, spin-polarised): 5.3 min on 16 vCPUs (Intel Xeon).", "r²SCAN single point, 2 runs (12 atoms, 240 k-points, spin-polarised): 3.8 to 8.8 min each on 16 vCPUs.", "Together these used 6.5 vCPU-hours."]}}